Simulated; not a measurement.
{"formula": "Na3Th2NpN6", "space_group": "C2/m", "property": "refractive index and optical absorption", "method": {"name": "r²SCAN by independent particles, moved to HSE06's gap, without excitons, local fields, phonons or spin–orbit coupling", "program": "dft", "known_error": "In our tests on 54 crystals with direct gaps over 1.2 eV, it missed the refractive index measured below the gap by 3% on average, while Abbe numbers were about a quarter too high, and absorption near the edge was often only half the measured."}, "notes": ["The onsets share the error of HSE06's gap. In our three tests on gaps that end in an empty f level, HSE06 without spin–orbit coupling lay 0 to 1.1 eV above the measured optical gap.", "Coordinates of k are in the reciprocal axes of the conventional cell.", "The remaining notes are on the crystal's structure and ground state.", "With spin–orbit coupling a gap in r²SCAN is usually too narrow, so it needn't be nearer the real one than the gap without."], "caution": "Some of these results are doubtful; see the notes after them.", "values": {"refractive_index_at_long_wavelengths": 2.49, "electronic_permittivity": 6.19, "refractive_index_at_589_nm": 2.69, "refractive_index_at_589_nm_by_polarisation": {"perpendicular to the ab plane": 2.34, "along a": 2.84, "along b": 2.85}, "birefringence_at_long_wavelengths": 0.437, "birefringence_at_589_nm": 0.518, "abbe_number": null, "onset_of_direct_absorption_at_1_per_μm_eV": 2.59, "onset_above_band_gap_eV": 0.48, "onset_of_direct_absorption_at_10_per_μm_eV": 3.01, "direct_absorption_at_589_nm_per_μm": 0, "efficiency_of_an_ideal_solar_cell_0.5_μm_thick_by_direct_absorption_percent": 9.5}, "structure": {"cell": {"a": 6.226, "b": 10.84, "c": 6.015, "beta": 109.52}, "sites": [["Na", "2a", 0, 0, 0], ["Na", "4g", 0, 0.3515, 0], ["Th", "4h", 0, 0.1671, 0.5], ["Np", "2d", 0, 0.5, 0.5], ["N", "4i", 0.2581, 0, 0.6854], ["N", "8j", 0.2094, 0.3512, 0.6878]], "relaxed_in": "r²SCAN", "starting_structure": "a calculated one from the Alexandria database"}, "ground_state": {"method": "r²SCAN", "program": "dft", "energy_above_hull_meV_per_atom": 36, "magnetic_order": "none"}, "notes_on_the_results": {"notes": ["Every transition is moved up by 1.37 eV, which makes the least direct gap 2.24 eV, as in HSE06. The band gap in HSE06 is 2.11 eV, and without phonons nothing is absorbed between the two.", "The transition across r²SCAN's least direct gap, at the zone-boundary point k = (0, 0, 0.5), is forbidden or nearly so: its Kane energy 2|p|²/m is under 0.01 eV. The first transition at that point whose mean Kane energy is 1 eV or more lies 2.58 eV higher.", "Direct absorption that is under 1 per μm, but can still matter in a thick piece, begins at the least direct gap of 2.24 eV.", "Some polarisation reaches 1 per μm at 2.47 eV, and at 2.63 eV all of them do, a spread of 0.15 eV. The first polarisation lies at 9° from c and the last at 16° from a, 64° apart.", "Up to 9 eV, the mean ε₂, smoothed by 0.1 eV, has peaks of 3.8 at 3.2 eV, 5.3 at 3.8 eV, 6.9 at 5.4 eV and 8.7 at 6.3 eV.", "The mean index rises by 0.2466 from 656 to 486 nm, for an Abbe number of 6.8, which doesn't count, since the crystal absorbs at or near those wavelengths.", "Sunlight (AM1.5G) offers 12.3 mA/cm² above the band gap of 2.11 eV, of which a film 500 nm thick on a mirror, with no reflection at its front, absorbs 5.7 by direct transitions. With only the radiative loss of a perfect absorber with that gap, a film's efficiency would be 9.5%. That is as uncertain as the absorption near the edge.", "The shift exceeds the gap that it corrects, so the strength of the absorption near the edge is uncertain. With an empty 5f shell, the real absorption can begin far under HSE06's gap. UO₃'s begins about 1 eV under it (Wei et al., Chem. Sci. 16, 6744, 2025), and uranyl salts absorb from 2.5 eV (Skrodzki et al., Sci. Rep. 8, 11629, 2018), though our HSE06 gives UO₂F₂ a gap of 5.0 eV. If p, d or f levels of Np form a band edge, spin–orbit coupling mixes them, which can brighten a weak or forbidden transition, though not one that parity forbids, and can shrink the spread between polarisations. r²SCAN misplaces the f levels of Np, so the transitions from or to them are unreliable.", "Spin–orbit coupling, which is left out, narrows the least direct gap by 0.32 eV, and may move the onsets by as much. The absorption at 589 nm could then be much stronger. A solar cell's efficiency could be far from this one.", "The remaining notes are on the crystal's structure and ground state.", "At its size, the gap in r²SCAN is typically 20 to 40% too narrow, by our tests, and can be under half the real one."]}, "run_times": {"this_property": ["HSE06 single point with band energies (12 atoms, 100 k-points, bands at 4 k-points): 3.7 min on 16 vCPUs (Intel Xeon).", "r²SCAN single point with independent-particle optics, 2 runs (12 atoms, 192 k-points): 66 s (1 k-point for the optics, 53 empty bands) and 42 min (76 empty bands, k·p interpolation between the k-points) on 4 vCPUs (Intel Xeon).", "Together these used 3.9 vCPU-hours."]}}